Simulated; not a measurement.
{"formula": "SrZr6O2F22", "space_group": "P6_3mc", "property": "point defect", "of": {"defect": "S on F's site", "site": ["F", "2a", 0, 0, 0.3074]}, "method": {"name": "r²SCAN supercell at one k-point, searched from several starting structures in PBEsol, corrected for its size, and set against HSE06's band edges", "program": "VASP 6.6.1, with our DFT code for the band edges and the permittivity, and pydefect 0.10.1 for the correction", "known_error": "Twenty-four acceptors' levels were 0.26 eV from measured ones on average, and mostly too deep; formation energies were 0.5 eV off for Schottky and Frenkel pairs, nearly all in halides, and a like calculation of neutral oxygen vacancies was 0.8 eV off."}, "notes": ["Only the nearest neighbours are listed, so longer bonds may be left out.", "The remaining notes are on the crystal's structure and ground state.", "The gap of a halide in r²SCAN is typically 25 to 35% too narrow, by our tests."], "caution": "Some of these results are doubtful; see the notes after them.", "values": {"stable_charges": null, "transition_levels": null, "formation_energy_with_fermi_level_at_valence_band_top_eV": null, "formation_energy_with_fermi_level_in_mid_gap_eV": null}, "structure": {"cell": {"a": 7.51, "c": 15.03}, "sites": [["Sr", "2b", "1/3", "2/3", 0.0069], ["Zr", "6c", 0.1731, 0.8269, 0.3751], ["Zr", "6c", 0.1791, 0.8209, 0.652], ["O", "2b", "1/3", "2/3", 0.3535], ["O", "2b", "1/3", "2/3", 0.6772], ["F", "2a", 0, 0, 0.3074], ["F", "6c", 0.1135, 0.8865, 0.118], ["F", "6c", 0.1244, 0.8756, 0.9275], ["F", "6c", 0.1971, 0.8029, 0.5148], ["F", "6c", 0.4918, 0.5082, 0.1143], ["F", "6c", 0.493, 0.507, 0.9114], ["F", "12d", 0.0019, 0.331, 0.7635]], "relaxed_in": "r²SCAN", "starting_structure": "a guess, made by putting other elements into another crystal's structure, and relaxing or resizing it with learned potentials"}, "ground_state": {"method": "r²SCAN", "program": "our DFT code", "energy_above_hull_meV_per_atom": 0, "magnetic_order": "none"}, "notes_on_the_results": {"notes": ["Charges from +3 to −1 were calculated, in a supercell of 186 atoms whose images lie 13.0 Å apart. There, at one mean-value k-point, away from Γ, VASP relaxed 18 defect structures with PBEsol, and then, with r²SCAN, the best at each charge that the defect held. A relaxation stops, often at its first step in the second functional, once it is predicted to gain under 4 meV more in the first or 8 meV in the second, and that gain is counted. One that runs out of steps may have up to 50 meV left. The size correction (after Kumagai and Oba) uses a static permittivity of 11 to 32 by axis. Of three sites it is on the one that is lowest at a charge of −1, by 0.64 and 0.87 eV in PBEsol. Its other charges were started only there, and on another site its levels may differ. Of the seven sites that F has, only three were calculated.", "The band edges are HSE06's, by our DFT code, 6.8 eV apart. Aligned by the mean electrostatic potential, HSE06's valence-band top lies 0.80 eV below r²SCAN's, and its conduction-band bottom 0.49 eV above r²SCAN's, whose gap is 5.48 eV with the supercell's settings. Unless it is said below, a deep level stays put while those edges move, so its depth changes by that edge's shift.", "The defect's levels aren't settled, since the perfect crystal itself gains by the distortion that the defect sets off.", "What follows is what came out all the same, and none of it is settled. Started from the distortion around one of the defect's states, the perfect supercell falls by 0.38 eV in PBEsol, and each state's energy may hold a gain of that kind. As the Fermi level rises through the gap, the defect's charge goes from +3 to +1, then 0, then −1. (+3/+1) lies 1.82 eV above the valence-band top and 4.95 eV below the conduction-band bottom. It takes more than one electron at once, but there the charge +2 lies 0.08 eV higher, so near that a negative U isn't shown. (+1/0) lies 2.54 eV above the valence-band top and 4.23 eV below the conduction-band bottom. (0/−1) lies 2.84 eV above the valence-band top and 3.94 eV below the conduction-band bottom.", "At a charge of −1, it has 6 Zr at 2.60 to 3.04 Å and 12 F at 2.66 to 2.97 Å, where F had 9 F at 2.43 to 2.56 Å and 3 Zr at 2.47 Å, and lies 1.0 Å off the site, and one F atom has moved 1.5 Å towards the defect's site. At a charge of 0, with one unpaired electron and 61% of the atoms' spin on one S, it has 12 F at 2.46 to 2.91 Å and 4 Zr at 2.66 to 2.98 Å, where F had 9 F at 2.43 to 2.56 Å and 3 Zr at 2.47 Å (of which 2 Zr are now 3.02 Å away), and lies 0.8 Å off the site, and one F atom has moved 1.4 Å towards the defect's site. At a charge of +1, it has 6 F at 1.97 to 2.66 Å, where F had 9 F at 2.43 to 2.56 Å and 3 Zr at 2.47 Å (of which 3 Zr are now 2.87 to 3.07 Å away and 3 F are now 2.76 to 2.93 Å away), and lies 0.7 Å off the site, and one F atom has moved 1.4 Å towards the defect's site. At a charge of +3, it has 5 F at 1.67 to 2.55 Å, where F had 9 F at 2.43 to 2.56 Å and 3 Zr at 2.47 Å (of which 3 Zr are now 2.86 to 3.74 Å away and 4 F are now 2.97 to 3.27 Å away), and lies 1.2 Å off the site, and one F atom has moved 1.3 Å towards the defect's site.", "Formation energy, not settled: 1.66 eV with the Fermi level in mid-gap (−3.98 eV at the valence-band top and −1.73 eV at the conduction-band bottom), under the conditions of growth that favour the defect most, with chemical potentials, counted from the elements at 0 K, of 0.00 eV for S and −3.66 eV for F, in equilibrium with elemental S, solid SrZrF₆ from the Materials Project, solid SrZr₃O₄F₆ (structure by analogy) and solid ZrS₃ from the Materials Project. Where the energy is below zero, the defect would form until it had moved the Fermi level.", "At a charge of 0 the defect can capture an electron from the conduction-band bottom, which frees 3.94 eV. Its luminescence isn't settled, since its levels aren't, so these numbers are only for information. The atoms then move, by 3.2 amu^½ Å in mass-weighted distance, and give 1.62 eV to phonons, so the emission peaks at 2.31 eV. Of that relaxation, 0.44 eV is the correction for the cell's size, mostly for the ions' polarisation beyond it. The motion and its forces are only those within the cell. By the forces that set off that motion, the phonons' mean energy is 50 meV, and so the Huang–Rhys factor is 33. That makes the band 0.67 eV wide at half its height in the cold, and 0.78 eV at 300 K. The two states' parabolas cross 0.82 eV up, which is the classical barrier to capture without light. Any error in HSE06's gap passes into these energies."]}, "run_times": {"this_property": ["Our DFT code, r²SCAN single point (62 atoms, 18 k-points): 38 s on 4 vCPUs (AMD EPYC).", "Our DFT code, HSE06 single point with band energies (62 atoms, 18 k-points, bands at 1 k-point): 3.6 min on 32 vCPUs (AMD EPYC).", "Our DFT code, r²SCAN single point with band energies (62 atoms, 32 k-points, bands at 4 k-points): 21 s on 16 vCPUs (AMD EPYC).", "Our DFT code, r²SCAN DFPT Γ-point phonons, permittivity and Born charges with their ground state (62 atoms, 18 k-points, further k-points of its own for the field's response): 4.3 min on 16 vCPUs (AMD EPYC).", "pydefect, finite-size charge corrections, 21 runs: 2 to 5 s each on 4 vCPUs, summing to 62 s.", "Its runs, timed or not, include those on the perfect crystal, and any on an element, but not those behind its hull of competing phases."]}}